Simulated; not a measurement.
{"property": "capture of carriers at a defect's level", "host": "β-Ga₂O₃", "formula": "Ga2O3", "space_group": "C2/m", "defect": "Hf on a site of Ga next to Zn on a site of Ga", "symbol": "Hf_Ga–Zn_Ga", "level": "(+1/0)", "lies_on": "site 1 of Ga's 2 kinds (4 O at a mean 1.84 Å in the crystal) and site 2 of Ga's 2 kinds (6 O at a mean 2.00 Å in the crystal)", "method": "Every value is calculated by DFT, and not measured, in our plane-wave PAW DFT code. Each is under its method's name: the screened hybrid HSE06; DD-r²SCAN, which is r²SCAN with a share of 1/ε∞ = 0.265 of unscreened exact exchange; the middle-range hybrid HISS; or plain r²SCAN, whose gap is too narrow. The cell has 170 sites, on r²SCAN's lattice, with one mean-value k-point and smooth cutoffs centred on 510 eV (HSE06 and HISS) and 540 eV (DD-r²SCAN and r²SCAN). Each charge's start came from a search of many sites, shapes and spins in r²SCAN and HSE06, on an earlier build. HSE06 relaxed those starts. To find two states that a downhill path joins, one charge's structure is then given the other charge and relaxed. Each method relaxed both states at those spins, and followed each along the line through the minima, with closed shells kept unpolarised. Lower electronic states were searched for at both minima's structures, and not at the other points. The points take a looser SCF tolerance than the default, which moved a test's energy by under 0.2 meV. Where the carrier leaves its orbital on the defect, the difference of the two curves is extended as a straight line. Levels have Kumagai and Oba's correction (Phys. Rev. B 89, 195205), and count from that method's own band edges. The ions beyond the cell are added, as a second vibration that a point charge displaces, to the relaxation energies, Huang–Rhys factors, light, barriers and cross-sections. Cross-sections follow Alkauskas, Yan and Van de Walle (Phys. Rev. B 90, 075202), on each method's anharmonic curves. All take HSE06's electron–phonon coupling with the bands within 26 meV of the edge, uncorrected for the cell's charge, and a point charge's Sommerfeld factor at HSE06's harmonic mean mass. That analysis is by our own code. There is no spin–orbit coupling, dispersion term, vibrational entropy or narrowing of the gap by vibrations.", "lab_check": {"result": "This kind missed most of the marks that were set before it was compared with measurements. Only its levels passed. The figures are HSE06's, mostly for Si, Ge and GaN, and no gate oxide or silicon nitride was checked.", "levels": "Passed in HSE06 and DD-r²SCAN, and missed in the other two. 55 of 57 were found, and missed by 0.13 eV on average (10% of the gap), and by up to 0.67. DD-r²SCAN's missed by 0.13, HISS's by 0.18 and r²SCAN's by 0.28. Differences within a host missed by 0.14 eV, which is 90% of their mean size, though those over 0.2 eV had the right sign in 93% of pairs. The only three in oxides (Ga₂O₃ and ZnO) were all about 0.4 eV too shallow (34 to 71% of their depth). HSE06's gaps of GaN and AlN are 8% too narrow, and the other hybrids' 5 to 16% too wide. Oxides' gaps may be further off.", "relaxation_energies": "Missed. 20 were too large by 0.17 eV on average (53% of the measured mean), as an offset and not a factor, and the other hybrids' were larger still. In GaN about 0.07 eV of that comes from how the measured ones are defined. Changes within a host were good to 28%, and those over 0.1 eV had the right sign in 96% of pairs. Ten phonon energies were 37% too low, largely as they leave out the ions beyond the cell.", "light": "Missed. All 16 energies were too low, by 0.45 eV on average (17%; DD-r²SCAN's missed by 12% and HISS's by 11%) and by up to 1.3 in ZnO, though changes over 0.2 eV within a host all had the right sign. Ten widths in GaN were within 11% on average, but their order was unreliable.", "cross_sections": "Missed badly. 30 of 44 got a value. The 16 that release under three times their relaxation energy were off by a median factor of 10, and by up to 10⁵. The other 14 were off by a median factor of about 6,000, and by up to 10¹⁰ or more, nearly all too low, as were all 7 at attractive centres.", "barriers": "Missed. The cross-sections' own had a value for only 11, which missed by 0.02 eV on average, or as much as their size. Of the 16 classical barriers on the curves, 8 were under 0.1 eV, and the rest were 0.12 to 2.3 eV. So a high barrier or a small cross-section here doesn't show that the real capture is slow."}, "known_error": "A random sample, of 69 levels of 25 defects, was repeated in HSE06 in a cell about twice as large, at one k-point. In gaps over 2 eV the levels moved by 0.3% of the gap on average, the relaxation energies by 1.5% of their mean and the barriers by 5% of theirs. In narrower gaps those were 1.3%, 7% and 27%, the last mostly in a few cases. Cross-sections typically moved under twofold, but at worst by over 10⁵ (in Ge). By the later, fuller set of those repeats, about one in nine distances between the minima, and one in seven Huang–Rhys factors, moved by 10% or more. Searching 26 crossings in all coordinates changed their barriers by about 20% of their mean, and lowered 5 by over 0.1 eV. In a small cell, VASP's HSE06 repeated 172 sums of the two relaxation energies to 0.3% of their mean in the wider gaps, and to 0.5% in the narrower. In one more it ended in another electronic state, and was 55% higher. A barrier that rests on an extended curve is rough. Searching 61 defects again, with three times the random moves, found a lower state at 7 of their 183 stable charges (4%).", "definitions": "Q is the mass-weighted distance along the straight line from the higher charge's minimum (x = 0) to the lower's (x = 1). A charge's relaxation energy is its energy at the other's structure above its own minimum. Its phonon energy is from the cell's curvature along Q about that minimum, and its Huang–Rhys factor counts the phonons in its relaxation. A barrier on the curves is the least classical energy at which the two states meet, with the carrier at its band's edge. Tunnelling or a crossing off the line can make a real activation energy far lower, and a repulsive centre's field adds to it. Marcus's is (released − λ)²/4λ, for the mean relaxation energy λ, where the two are within twofold. A capture is inverted if it releases more than the final charge's relaxation energy. Light's energies are vertical ones, between the level and that band's edge. They're given where they lie in the gap and both charges keep the carrier on the defect, and don't show that it glows. A width is at half height, for a Gaussian. It takes one vibration along the line for all those in the cell, and so is narrower than they would give wherever soft and stiff ones both take part. A cross-section is for direct capture by many phonons alone, into one final structure, and is the coefficient over √(3kT/m), with the density-of-states mass. It leaves out capture through excited or hydrogen-like states, other vibrations, Auger capture and light, so a real one can be far larger. The carrier is taken to be in its band, though many oxides trap holes by themselves. A host's atom between the sites, with an empty site beside it, has sometimes just swung aside by about 1 Å, with its bonds whole. A small v is a vacancy.", "notes_with_values_in_HSE06_unless_they_name_another_method": ["In this host HSE06 traps a hole with no defect, about 0.24 eV from its band's edge. So a defect binds one only by as much as its level is deeper than that.", "Some of these results are doubtful; see the notes after them."], "band_gap_eV": {"HSE06": 4.21, "DD-r²SCAN": 5.54, "HISS": 5.39, "r²SCAN": 3.02}, "level_above_valence_band_eV": {"HSE06": 0.66, "DD-r²SCAN": 1.4, "HISS": 1.2, "r²SCAN": 0.03}, "distance_between_the_minima_u½Å": {"HSE06": 2.39, "DD-r²SCAN": 2.6, "HISS": 2.7, "r²SCAN": 1.76}, "longest_move_of_an_atom_Å": {"HSE06": 0.25, "DD-r²SCAN": 0.2, "HISS": 0.19, "r²SCAN": 0.17}, "part_of_each_relaxation_energy_from_ions_beyond_the_cell_eV": 0.3, "states": [{"charge": 1, "net_spin_μB": 1, "structure_in_HSE06": "One Hf lies on a 6-fold site of Ga, with 6 O at 1.97 to 2.18 Å. One Zn lies on a 4-fold site of Ga, with 4 O at 1.90 to 1.98 Å. Those two atoms are 3.29 Å apart.", "relaxation_is_a_rough_one_from_an_extended_curve_in": "HSE06 and r²SCAN", "relaxation_energy_eV": {"HSE06": 1.0, "DD-r²SCAN": 1.19, "HISS": 1.27, "r²SCAN": 0.69}, "phonon_energy_meV": {"HSE06": 35, "DD-r²SCAN": 34, "HISS": 33, "r²SCAN": 25}, "Huang_Rhys_factor": {"HSE06": 24.0, "DD-r²SCAN": 30.0, "HISS": 33.0, "r²SCAN": 20.0}}, {"charge": 0, "net_spin_μB": 0, "structure_in_HSE06": "One Hf lies on a 6-fold site of Ga, with 6 O at 1.96 to 2.20 Å. One Zn lies on a 4-fold site of Ga, with 4 O at 1.90 to 1.96 Å. Those two atoms are 3.32 Å apart.", "relaxation_energy_eV": {"HSE06": 1.37, "DD-r²SCAN": 1.43, "HISS": 1.49, "r²SCAN": 0.88}, "phonon_energy_meV": {"HSE06": 39, "DD-r²SCAN": 39, "HISS": 39, "r²SCAN": 39}, "Huang_Rhys_factor": {"HSE06": 31.0, "DD-r²SCAN": 33.0, "HISS": 34.0, "r²SCAN": 19.0}}], "electron_capture": {"reaction": "Hf_Ga–Zn_Ga(+1) + e⁻ → Hf_Ga–Zn_Ga(0)", "centre": "attractive", "energy_released_eV": {"HSE06": 3.54, "DD-r²SCAN": 4.14, "HISS": 4.19, "r²SCAN": 3.0}, "Marcus's_barrier_eV": {"HSE06": 1.17, "DD-r²SCAN": 1.54, "HISS": 1.44, "r²SCAN": 1.55}, "emitted_light_eV": {"HSE06": 2.17, "DD-r²SCAN": 2.71, "HISS": 2.71, "r²SCAN": 2.12}, "its_width_at_0_K_eV": {"HSE06": 0.65, "DD-r²SCAN": 0.61, "HISS": 0.61, "r²SCAN": 0.58}, "absorbed_light_that_frees_the_carrier_eV": {"DD-r²SCAN": 5.33}, "doubts_on_the_cross_section": "The coupling along the line is very weak, as it is where symmetry forbids it, so other vibrations, or a band just past the edge, may carry the capture. An attractive centre often captures much faster through its hydrogen-like states.", "direct_multiphonon_cross_section_at_300_K_cm²": {"HSE06": 1.1e-23, "DD-r²SCAN": "under 1e-24", "HISS": "under 1e-24", "r²SCAN": 5.6e-24}, "in_HSE06": {"coupling_eV_per_u½Å": 0.0026, "coupling_taken_at": "Hf_Ga–Zn_Ga(+1)", "Sommerfeld_factor_at_300_K": 7.7, "coefficient_at_300_K_cm³_per_s": 2.6e-16, "cross_section_cm²": {"150 K": "under 1e-24", "450 K": 1.9e-22}, "its_activation_energy_near_300_K_eV": 0.17}}, "hole_capture": {"reaction": "Hf_Ga–Zn_Ga(0) + h⁺ → Hf_Ga–Zn_Ga(+1)", "centre": "neutral", "energy_released_eV": {"HSE06": 0.66, "DD-r²SCAN": 1.4, "HISS": 1.2, "r²SCAN": 0.03}, "barrier_rests_on_an_extended_curve_in": "HSE06, DD-r²SCAN and r²SCAN", "barrier_on_the_curves_eV": {"HSE06": 0.04, "DD-r²SCAN": 0.01, "HISS": 0.0}, "Marcus's_barrier_eV": {"HSE06": 0.06, "DD-r²SCAN": 0.0, "HISS": 0.01, "r²SCAN": 0.18}, "emitted_light_eV": {"DD-r²SCAN": 0.21}, "absorbed_light_that_frees_the_carrier_eV": {"HSE06": 2.04, "DD-r²SCAN": 2.83, "HISS": 2.68, "r²SCAN": 0.9}, "doubts_on_the_cross_section": "A value over 1.1e-14 cm² passes what s-wave scattering allows at 300 K, so it only shows that the capture is very fast.", "direct_multiphonon_cross_section_at_300_K_cm²": {"HSE06": 6.6e-15, "DD-r²SCAN": 2e-14, "HISS": 2.5e-14, "r²SCAN": 2.1e-17}, "its_range_among_the_hybrids_in_decades": 0.6, "in_HSE06": {"coupling_eV_per_u½Å": 0.029, "coupling_taken_at": "Hf_Ga–Zn_Ga(+1)", "Sommerfeld_factor_at_300_K": 1.0, "coefficient_at_300_K_cm³_per_s": 4e-08, "cross_section_cm²": {"150 K": 8.3e-15, "450 K": 5.8e-15}, "its_activation_energy_near_300_K_eV": -0.01}}, "agreement_between_methods": {"the_level_lies": {"in the gap's lower half": "HSE06, DD-r²SCAN, HISS and r²SCAN"}, "the_lower_barrier_on_the_curves_is": {"the hole's": "HSE06, DD-r²SCAN, HISS and r²SCAN"}, "the_electron's_capture_is": {"inverted": "HSE06, DD-r²SCAN, HISS and r²SCAN"}, "the_hole's_capture_is": {"not inverted": "HSE06, HISS and r²SCAN", "inverted": "DD-r²SCAN"}, "range_of_λ_among_the_hybrids_as_percent_of_its_mean": 15}, "atoms_in_HSE06": {"orbital_that_takes_the_carrier": "By Löwdin's projections at x = 0.5 and one k-point, which can make like atoms differ, it has 59% on O4 (mostly p) and 20% on O10 (mostly p), and 3% on the half of the atoms that is furthest from the defect.", "bonds_and_near_distances_that_change_most_Å_from_+1_to_0": ["O4–O10 2.38 → 2.82", "Ga4–O4 2.018 → 1.867", "O4–Ga2 1.901 → 1.800", "O4–Zn1 1.984 → 1.900", "Ga3–O10 2.029 → 1.949", "Ga4–O11 1.943 → 2.000", "Ga1–O8 2.139 → 2.187"], "columns": "atom | place at x = 0, in Å from the defect's middle | move to x = 1, in Å | moments at x = 0 and 1, in μB | Bader charges likewise", "nearest_atoms": ["Hf1 | 0.02 -0.73 1.47 | 0.01 0.01 -0.01 | 0.00 0.00 | 2.76 2.75", "Zn1 | -0.02 0.73 -1.47 | -0.08 0.07 -0.02 | 0.01 0.00 | 1.36 1.35", "O1 | 1.36 0.77 -2.77 | -0.02 0.00 0.00 | 0.00 0.00 | -1.33 -1.33", "O2 | -1.12 -0.82 -1.62 | -0.01 0.00 0.01 | 0.00 0.00 | -1.33 -1.34", "O3 | 0.39 0.88 0.40 | 0.02 0.00 0.01 | 0.01 0.00 | -1.33 -1.33", "O4 | -1.07 2.37 -1.88 | -0.07 0.01 0.18 | 0.65 0.00 | -0.89 -1.33", "O5 | 0.38 -2.36 0.33 | 0.00 0.00 0.00 | 0.00 0.00 | -1.35 -1.36", "O6 | -1.99 -0.75 1.20 | 0.00 0.00 0.00 | 0.00 0.00 | -1.36 -1.36", "O7 | 1.99 -0.76 2.24 | 0.01 -0.01 0.00 | 0.00 0.00 | -1.38 -1.38", "O8 | -0.13 0.79 3.01 | 0.00 -0.02 0.01 | 0.00 0.00 | -1.37 -1.38", "O9 | -0.13 -2.29 2.99 | 0.01 -0.01 0.00 | 0.00 0.00 | -1.37 -1.38", "Ga1 | 0.04 2.36 1.57 | -0.01 0.01 -0.03 | 0.00 0.00 | 2.05 2.05", "Ga2 | -0.02 3.88 -1.39 | -0.08 -0.07 0.00 | 0.01 0.00 | 1.98 1.98", "O10 | -0.53 2.29 -4.19 | 0.06 -0.01 -0.24 | 0.24 0.00 | -1.19 -1.34", "Ga3 | 1.49 2.26 -4.08 | -0.05 0.00 -0.01 | 0.00 0.00 | 2.05 2.05", "Ga4 | -3.08 2.30 -2.04 | 0.09 0.01 0.05 | 0.01 0.00 | 2.05 2.05", "O11 | -4.91 2.29 -2.69 | 0.05 0.00 0.00 | 0.00 0.00 | -1.35 -1.34"]}, "curves_in_HSE06": {"columns": "x | Q in u½Å | the cell's energy in eV above its own minimum, of Hf_Ga–Zn_Ga(+1) | of Hf_Ga–Zn_Ga(0). Brackets mark a point that the curve leaves out, as one charge's electrons are changing their state there or before it, and a dash one that wasn't obtained.", "points": ["-1.51 | -3.61 | 2.645 | (7.149)", "-1.16 | -2.79 | 1.440 | 5.497", "-0.80 | -1.92 | 0.629 | 3.738", "-0.42 | -1.01 | 0.161 | 2.247", "0.00 | 0.00 | 0.000 | 1.077", "0.25 | 0.60 | 0.051 | 0.597", "0.50 | 1.20 | 0.193 | 0.262", "0.75 | 1.80 | 0.405 | 0.065", "1.00 | 2.39 | (0.634) | 0.000", "1.37 | 3.27 | (0.884) | 0.137", "1.77 | 4.23 | – | 0.598", "2.17 | 5.21 | – | 1.399", "2.60 | 6.23 | – | 2.601"]}, "host_crystal": {"primitive_cell_Å": ["0.0000 3.0398 0.0000", "-1.3888 0.0000 5.6410", "6.1283 -1.5199 0.0022"], "supercell_matrix": [[-2, -2, -1], [-4, 1, 0], [1, -1, -2]], "nearest_image_Å": 12.6, "means_over_directions_in_r²SCAN": {"optical_permittivity": 3.78, "static_permittivity": 11.0, "mean_longitudinal_optical_phonon_meV": 80}, "masses_of_one_band_and_valley_in_HSE06": {"electron": {"density_of_states": 0.27, "harmonic_mean": 0.27}, "hole": {"density_of_states": 3.7, "harmonic_mean": 3.6}}}, "notes_on_the_results": {"notes_with_values_in_HSE06_unless_they_name_another_method": ["This Hf_Ga–Zn_Ga(0) lies 0.07 eV above the lowest that was found at that charge, which lies on site 2 of Ga's 2 kinds (6 O at a mean 2.00 Å in the crystal) and site 2 of Ga's 2 kinds (6 O at a mean 2.00 Å in the crystal). The level between the two charges' lowest states, which needs a change of site, is at 0.59 eV from the valence band's edge."]}, "run_times": ["HSE06 relaxation and search for lower electronic states in our DFT code, 4 runs (170 atoms): 24 to 52 s each on one H100.", "HSE06 in our DFT code: both charges' relaxations, the points of both curves, and the searches for lower electronic states (170 atoms): 238 s on one H100.", "HSE06 relaxation of the perfect supercell, and band edges in the primitive cell, in our DFT code (170 atoms): 19 s on one H200.", "HSE06 electron–phonon couplings with the band edges in our DFT code (170 atoms): 167 s on one H100.", "DD-r²SCAN in our DFT code: both charges' relaxations, the points of both curves, and the searches for lower electronic states (170 atoms): 296 s on one H100.", "DD-r²SCAN relaxation of the perfect supercell, and band edges in the primitive cell, in our DFT code (170 atoms): 17 s on one H200.", "HISS in our DFT code: both charges' relaxations, the points of both curves, and the searches for lower electronic states (170 atoms): 273 s on one H100.", "HISS relaxation of the perfect supercell, and band edges in the primitive cell, in our DFT code (170 atoms): 51 s on one H200.", "r²SCAN in our DFT code: both charges' relaxations, the points of both curves, and the searches for lower electronic states (170 atoms): 1,011 s on 32 vCPUs (AMD EPYC 9755).", "r²SCAN relaxation of the perfect supercell, and band edges in the primitive cell, in our DFT code (170 atoms): 20 s on 32 vCPUs (AMD EPYC)."]}